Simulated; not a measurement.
{"what": "Modifying a surface, as before an etch: added F, on bare W(110)", "coverage": "6 F atoms in the cell, which is 7.1 per nm², or 1/2 for each (1×1) cell of the unreconstructed face", "series": "The coverage changes, through 1, 3, 4, 6, 9, 12, 18 and 24 in the cell.", "method": "Plane-wave PAW DFT in our DFT code, with a smooth cutoff centred on 570 eV, a shifted 4×4 mesh, a dipole correction, and Gaussian smearing of 0.2 eV, extrapolated to zero. Slabs and gases were relaxed in r²SCAN+rVV10. RPBE and rev-vdW-DF2 are single points on the r²SCAN+rVV10 structures and lattice, and of those only rev-vdW-DF2 has dispersion. The cell keeps the untreated lattice, so a modified layer can be strained. Energies have no zero-point, thermal or spin–orbit terms, and none is a barrier. Each slab's energy had a search for lower electronic states, spin-polarised ones included. Each gas is the lowest of a few shapes, in each functional's own lowest spin, which needn't be the measured ground state.", "starting_surface": "W₆₀, over 84.8 Å². The slab was cut from the bulk crystal, with 5 atomic layers. The lowest 2 are held at the bulk's places.", "search": "Basin hopping with short anneals, on the learned potentials PET-MAD-XS and PET-MAD-S (1.6), which have no spin, tried 11,162 structures, with the added atoms on the surface, in its bonds and beneath it. The lowest structures with other added elements were also tried here, first on a learned potential. The surface's own atoms could move, but none was added or lost. A structure didn't count if a molecule had come off, if two like added atoms had bonded, if one lay among the held atoms, or if it stood over 6 Å above the starting top. DFT calculated 16 of them and relaxed 7, with PET-MAD-S choosing the optimiser's steps. DFT ranked them without spin, apart from the few that had a search for lower states. The lowest in this cell needn't be the real surface's form, nor one that it can reach.", "known_errors": "This kind's check against measurements passed for structures, and missed for energies and levels. In r²SCAN+rVV10, 25 bond lengths of adatoms on metals, Si and Ge were off by a mean 1.3% (0.03 Å), and the commonest site was right in all 30 layers, though for I on Ni(100) the lowest structure was a rebuilt one, and not the measured overlayer. It overbound H, O, Cl and I on metals by a mean 12% of the bond to the free atom (0.41 eV in 14 cases, against a mark of 8%), and by 28% in the four with a halogen. On those 14, rev-vdW-DF2 erred by 12% and RPBE by 5%. They take the lowest calculated coverage, which can be below the measured one. In r²SCAN+rVV10, eight changes of a work function, ionisation energy or electron affinity were off by a mean 38% (0.51 eV, against a mark of 25%), and 11 of 12 measured signs were right. The largest error was 87% (2.6 eV), for O on diamond, where the search found a rebuilt layer that the real surface needn't have. Against nine measured enthalpies of reactions among main-group gases, the bare electronic energies were off by a mean 2% (0.16 eV) in r²SCAN+rVV10, 8% in RPBE, 5% in rev-vdW-DF2 and 2% in HSE06. Against four of tungsten's fluorides, which also lack spin–orbit coupling, r²SCAN+rVV10 overbound by a mean 7% (0.9 eV). Removal energies haven't been checked against measurements, and aren't etch rates. They can jump by several eV between coverages, with how well the hole heals. Of about 1,600 whose remaining atoms another calculation also reached, a fifth were over 10% lower with the rest in its lowest known form. RPBE's removal energies can be far below the others'. In one test each on Si, TiN and HfO₂, relaxing the slabs in RPBE at its own volume raised them by 1, 5 and 19% (up to 0.65 eV), which closed under a fifth of that difference. A second search, twice as hard and from another seed, ended over 0.05 eV a cell above or below the first in 3 of 78 plain overlayers, and in 33 of 76 rebuilt layers. Those 33 differed by a median 3% of the mean reaction energy (0.04 eV), and four by over 10%. On the same structures and one k-point, VASP differed from our DFT code by a mean 0.7% in both 173 reaction energies (0.01 eV) and 100 removal energies (0.03 eV).", "lowest_structure_in_r²SCAN+rVV10": "The added atoms lie on the surface, and break none of its back bonds.", "reaction_energies_eV (negative is downhill)": [{"reaction": "1/2 F₂(g) → F(surface)", "mean_from_the_starting_surface": {"r²SCAN+rVV10": -4.22, "RPBE": -3.55, "rev-vdW-DF2": -3.96}, "methods_on_its_sign": "they agree", "mean_from_4_to_6_in_the_cell": {"r²SCAN+rVV10": -4.28, "RPBE": -3.65, "rev-vdW-DF2": -4.06}}, {"reaction": "F(g) → F(surface)", "mean_from_the_starting_surface": {"r²SCAN+rVV10": -5.08, "RPBE": -4.53, "rev-vdW-DF2": -5.14}, "methods_on_its_sign": "they agree"}, {"reaction": "HF(g) → F(surface) + 1/2 H₂(g)", "mean_from_the_starting_surface": {"r²SCAN+rVV10": -1.41, "RPBE": -0.85, "rev-vdW-DF2": -1.25}, "methods_on_its_sign": "they agree"}], "taking_off_an_atom": {"about": "The energy to take one atom of the surface into the gas, alone or with ligands from within 5 Å. PET-MAD-S ranked up to 12 unlike atoms that have enough within that reach, mostly with only their own and the nearest others, and DFT relaxed what the easiest of those left behind. That had no further search, so each value is an upper bound on its reaction's energy in this cell. A lone atom was taken from a modified site. Bonds and moves are net changes, since a like atom can drop into the hole. Only these products were tried.", "from_this_surface": [{"leaves_as": "W(g)", "its_unpaired_electrons_in_r²SCAN+rVV10": 6, "energy_eV": {"r²SCAN+rVV10": 8.56, "RPBE": 7.78, "rev-vdW-DF2": 9.01}, "methods_on_the_sign": "they agree", "bonds_cut": {"W–W": 6, "W–F": 2}, "net_bonds_gained_by_the_rest": {"W–F": 3}, "atoms_tried": 9, "largest_move_of_the_rest_Å": 1.01}, {"leaves_as": "WF₄(g)", "its_unpaired_electrons_in_r²SCAN+rVV10": 0, "energy_eV": {"r²SCAN+rVV10": 7.97, "RPBE": 5.28, "rev-vdW-DF2": 7.03}, "methods_on_the_sign": "they agree", "bonds_cut": {"W–W": 6, "W–F": 8}, "its_ligands": "It had 1 of its 4 ligands, and took 3 from other atoms.", "atoms_tried": 12, "largest_move_of_the_rest_Å": 0.15}, {"leaves_as": "WF₆(g)", "its_unpaired_electrons_in_r²SCAN+rVV10": 0, "energy_eV": {"r²SCAN+rVV10": 7.61, "RPBE": 4.53, "rev-vdW-DF2": 6.59}, "methods_on_the_sign": "they agree", "bonds_cut": {"W–W": 6, "W–F": 12}, "its_ligands": "It had 1 of its 6 ligands, and took 5 from other atoms.", "atoms_tried": 5, "largest_move_of_the_rest_Å": 0.22}], "from_the_starting_surface": [{"leaves_as": "W(g)", "its_unpaired_electrons_in_r²SCAN+rVV10": 6, "energy_eV": {"r²SCAN+rVV10": 10.45, "RPBE": 9.5, "rev-vdW-DF2": 10.59}, "methods_on_the_sign": "they agree", "bonds_cut": {"W–W": 6}, "atoms_tried": 1, "largest_move_of_the_rest_Å": 0.06}]}, "the_modified_layer": {"about": "All in r²SCAN+rVV10, as means over each group. For the surface's own atoms, two numbers are the values before and after the modification. Bonds are judged by distance. A back bond joins two of the starting surface's atoms, other than H and terminal groups, and counts as broken once it's 25% longer or another atom has gone into it. ICOHP (more negative for a stronger covalent bond, and not a bond energy) and the bond order ICOBI come from our DFT code's own, still provisional projection, and compare only between bonds of the same elements. Bader's charges are left out where their basins are in doubt. Löwdin's depend on the projection, and show only trends.", "added_atoms": [{"atoms": "5 F, bonded to 2 W", "height_over_those_Å": 1.56, "Bader_charge_e": -0.73, "Löwdin_charge_e": -0.47, "F–W": {"length_Å": 2.114, "range_Å": [2.07, 2.17], "ICOHP_eV": -2.96, "ICOBI": 0.31}}, {"atoms": "1 F, bonded to 3 W", "height_over_those_Å": 1.38, "Bader_charge_e": -0.73, "Löwdin_charge_e": -0.47, "F–W": {"length_Å": 2.248, "range_Å": [2.07, 2.36], "ICOHP_eV": -2.05, "ICOBI": 0.21}}], "lowest_and_highest_added_atom_over_the_starting_top_Å": [1.41, 1.62], "mean_distance_to_the_nearest_like_added_atom_Å": {"F": 2.77}, "the_surface's_atoms": [{"atoms": "9 W, bonded to 1 F of the added atoms", "rise_Å": 0.02, "Bader_charge_e": [-0.07, 0.27], "change_of_Löwdin_charge_e": 0.2, "back_bonds_an_atom": {"before": 6.0, "kept": 6.0}, "kept_back_bonds": {"to": "W", "length_Å": [2.717, 2.724], "ICOHP_eV": [-2.6, -2.5], "ICOBI": [0.621, 0.588]}}, {"atoms": "2 W, bonded to 2 F of the added atoms", "rise_Å": 0.08, "Bader_charge_e": [-0.07, 0.36], "change_of_Löwdin_charge_e": 0.27, "back_bonds_an_atom": {"before": 6.0, "kept": 6.0}, "kept_back_bonds": {"to": "W", "length_Å": [2.718, 2.751], "ICOHP_eV": [-2.59, -2.39], "ICOBI": [0.621, 0.567]}}], "broken_back_bonds_in_the_cell": 0}, "levels_eV": {"work_function_before_and_after": {"r²SCAN+rVV10": [4.93, 5.23], "RPBE": [4.64, 4.94], "rev-vdW-DF2": [5.0, 5.34]}, "its_change": {"r²SCAN+rVV10": 0.3, "RPBE": 0.3, "rev-vdW-DF2": 0.34}}, "other_structures": {"others_that_r²SCAN+rVV10_relaxed_to_within_0.01_to_0.2_eV_a_cell": 5}, "structure": {"about": "Relaxed in r²SCAN+rVV10, in Cartesian Å, and without its 36 deepest atoms.", "cell": [[10.485, 0.0, 0.0], [-3.813, 8.088, 0.0], [0.0, 0.0, 28.0]], "added": ["F 9.14 0.60 12.50", "F 3.21 2.74 12.49", "F 2.63 7.41 12.47", "F 5.79 3.93 12.46", "F 0.06 6.14 12.44", "F -2.24 4.84 12.29"], "others": ["W 7.12 3.25 10.95", "W -0.37 4.62 10.95", "W 9.50 2.02 10.92", "W 1.92 3.42 10.91", "W 2.51 6.00 10.91", "W 4.26 1.88 10.90", "W 5.36 7.36 10.90", "W 6.56 0.73 10.89", "W 4.77 4.85 10.88", "W -0.11 7.47 10.87", "W -2.89 6.16 10.82", "W 1.45 0.63 10.79", "W -1.89 4.02 8.75", "W 0.96 5.37 8.74", "W 8.10 1.35 8.73", "W 5.73 2.69 8.73", "W 3.81 6.74 8.72", "W 1.43 8.08 8.72", "W 3.34 4.03 8.71", "W 0.47 2.71 8.71", "W 6.20 5.38 8.71", "W -1.42 6.72 8.70", "W 2.86 1.36 8.69", "W 10.47 0.02 8.69"]}, "run_times": ["r²SCAN+rVV10 relaxation of the starting surface in our DFT code, with other functionals' single points (60 atoms): 1,754 s on 16 vCPUs (AMD EPYC).", "r²SCAN+rVV10 relaxations of a gas in our DFT code, with other functionals' single points, 7 runs (1 to 7 atoms): 29 to 1,851 s each on 8 vCPUs (AMD EPYC).", "relaxations with the treatment undone, on the learned potential PET-MAD-S (1.6): 15 s on 32 vCPUs (Intel Xeon).", "r²SCAN+rVV10 relaxations of the surfaces that products leave behind, in our DFT code, with other functionals' single points, 2 runs (59 atoms): 633 to 4,433 s each on 32 vCPUs (AMD EPYC, Intel Xeon).", "basin hopping on the learned potentials PET-MAD-XS and PET-MAD-S (1.6), 2 runs (66 atoms): 621 to 659 s each on 16 vCPUs (AMD EPYC, Intel Xeon).", "r²SCAN+rVV10 relaxations of a coverage's candidates in our DFT code, with other functionals' single points (66 atoms): 3,035 s on 32 vCPUs (AMD EPYC).", "relaxations with a learned potential, and not DFT (66 atoms): 2 s on one shared H100."]}